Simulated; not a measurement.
{"title": "Selective deposition: the packing of a layer of PhNMe₂ [N,N-dimethylaniline] on bare W(110)", "series": [{"series": "Selective deposition: a layer of PhNMe₂ [N,N-dimethylaniline] on each surface", "what_changes": "the surface"}, {"series": "Selective deposition: a layer of each inhibitor on bare W(110)", "what_changes": "the inhibitor"}], "layer": "a layer of C₈H₁₀N from PhNMe₂, held by C–W and N–W bonds", "equation": "PhNMe₂ → C₈H₁₀N* + ½ H₂", "notation": "A star marks what is bound to the surface.", "method": {"slab": "The slab was cut from the bulk crystal, with 4 atomic layers. The lowest 2 are held at the bulk's places. Its pattern was then repeated in a wider cell. For this record DFT relaxed all but the 42 held atoms of the slab's 84 (W₈₄), in a periodic cell of 12.94 by 12.94 Å at 118° (1.48 nm²) that is 25 Å high.", "dft": "Plane-wave PAW DFT, with a cutoff of 510 eV (around which the plane waves fade out), a 2×2 mesh of k-points shifted from Γ by 0.5 and 0.5 of a step, Gaussian smearing of 0.2 eV and a dipole correction. Each gas is one molecule in a box, at the same cutoff. Structures were converged on r²SCAN+rVV10's own forces, nearly always to 0.04 eV/Å, and to 0.1 unless a doubt says otherwise, by our optimiser, in which a learned potential only chooses the next point. Each energy is then a single point with a search for lower electronic states, magnetic ones included. The values in optB88-vdW, rev-vdW-DF2 and RPBE are such single points on r²SCAN+rVV10's structures, and not those methods' own minima or saddles. RPBE has no dispersion term, so can put a state that dispersion binds, as it does a large adsorbed molecule, far too high.", "form": "Its form is the product of a first reaction on the clean face: scission of one of its C–H bonds. Our rule on r²SCAN+rVV10's rates picked it as the likeliest to last, of the forms that were calculated. The hydrogen that it leaves on the face is taken to go as H₂, with no barrier calculated. The fragment may well go on to lose more, which this layer leaves out.", "search": "Molecules were added one at a time, from 405 starts in all, which the potential PET-MAD (PET-MAD-S 1.6, learned from r²SCAN without spin), with D3(BJ) added, relaxed and ranked. The molecules could change their sites, and evenly spaced starts were tried too. The best were also annealed from 450 K with a second learned potential. At each listed coverage DFT took a few steps from the best few of each search, and relaxed the lowest. A lower packing may exist."}, "known_errors": ["This method's transition states missed our check against measurements: r²SCAN+rVV10 put 18 of 19, mostly of small molecules on silicon and metals, lower against the gas than experiments do, and was off by 0.38 eV on average (76% of their mean size, or 3.7 decades in a rate at 250 °C), and rev-vdW-DF2 by 0.30 eV (59%). A second check judged r²SCAN+rVV10's mean errors by pass marks that we fixed beforehand. Its measurements are mostly of small molecules, and its desorptions mostly of weakly bound ones, near 200 K. The 55 free-energy barriers to desorption from metals were 22% off, mostly too high, which passes, but is no better than guessing one value for all (rev-vdW-DF2 was 30% off, mostly too low, and misses). Without Au and Ag r²SCAN+rVV10's error is 32%, which would miss. The 31 on bare oxides and graphite were 18% off, which passes (rev-vdW-DF2 was 29% off, and misses). The 20 prefactors of desorption were 1.5 decades off, mostly too high, which only just passes, but is no better than guessing one value for all. The 16 free-energy barriers to a first reaction on metals were 26% off, mostly too low, which misses (rev-vdW-DF2 was 26% off, mostly too low, and misses). The 14 free-energy barriers to a layer's decomposition on metals were 51% off, mostly too high, which misses, and is no better than guessing one value for all (rev-vdW-DF2 was 50% off, and misses). The worst was four times too high, in a perfect layer that left its fragments no free site, and 3 more layers gave no value. The 10 chances that a precursor reacts at a collision were 4.2 decades off, too high in 8, which misses, and is no better than guessing one value for all (rev-vdW-DF2 was 4.0 decades off, too high in 8, and misses). About half of those references are our estimates from the dose that saturates a face, whereas the calculation is for its best site. The 12 chances that H₂ or CH₄ reacts at a collision with a metal were 1.6 decades off, too high in 12, which passes (rev-vdW-DF2 was 1.0 decades off, too high in 10, and passes). The 43 full layers' densities were 27% off, which misses. On metals the outcome was right for 42 of 43 molecules that react on heating, and 18 of 27 that leave whole, which misses. Another 5 of its slowest cases hadn't ended. No rate was checked for a precursor of Mo, Ru or Hf, on a native oxide, or for any precursor on a layer.", "Of 30 random early layers that were searched again, twice as hard and from another seed, 28 (nine on conductors) were compared in r²SCAN+rVV10, as the other two had since been given another form. The full layer's count changed in 10 (36%), by one molecule in seven and by two in three, so its density is rough. At the same coverage the mean energy of adding moved by 0.05 eV on average (4% of its mean size), either way. The first molecule's moved by over 0.1 eV in five, and by 0.69 eV (32%) at most.", "Every molecule takes one form, that of the first on the clean face, and counts only if it lies about as close to the face as that. Later reactions, such as further bonds to the face or cross-links, are left out, as are the barriers to adding each molecule. The cell holds a whole number of molecules, so the density comes in steps of 0.67 per nm². A real layer has disorder and gaps that so small a cell can't show.", "Energies are electronic ones, extrapolated to no smearing, with no zero-point, thermal or entropy terms and no spin–orbit coupling. They hold for this slab and coverage, and the slab's size wasn't varied for this case.", "These are calculated steps on ideal slabs, and no forecast of whether or where a film grows, even where the methods agree. A rule that we built on such steps called 22 of 50 published cases of selective deposition rightly (44%), where always saying “no selectivity” gets 25."], "doubts": ["Some of these results are doubtful; see the notes after them."], "coverages": {"about": "An energy of adding is the equation's, for each molecule that was added since the row before, and is negative where that is favourable. Heights are those of each molecule's top atom above the clean face's four highest heavy atoms. The hidden share and the widest opening (a circle's diameter) are of the molecules' van der Waals spheres, seen from straight above. The spacing is the mean distance to the nearest molecule's foot. Charges are Bader's, for each molecule's largest fragment. All but the energies are r²SCAN+rVV10's.", "in_order": [{"molecules": 0, "per_nm2": 0.0, "dipole_e_Å": 0.07, "work_function_eV": 4.96}, {"molecules": 1, "per_nm2": 0.7, "energy_of_adding_eV": {"r²SCAN+rVV10": -3.49, "rev-vdW-DF2": -3.0, "optB88-vdW": -2.69, "RPBE": -0.71}, "bonds_to_the_face": {"C–W": {"for_each_molecule": 12.0, "mean_Å": 2.43}, "N–W": {"for_each_molecule": 1.0, "mean_Å": 2.17}}, "heights_Å": [4.2], "spacing_Å": 12.9, "hidden_share": 0.33, "widest_opening_Å": 7.1, "charge_e": -1.54, "dipole_e_Å": 0.99, "work_function_eV": 3.83}, {"molecules": 2, "per_nm2": 1.3, "bonds_to_the_face": {"C–W": {"for_each_molecule": 12.0, "mean_Å": 2.41}, "N–W": {"for_each_molecule": 1.0, "mean_Å": 2.2}}, "heights_Å": [4.3, 4.3], "spacing_Å": 6.5, "hidden_share": 0.64, "widest_opening_Å": 6.1, "charge_e": -1.78, "dipole_e_Å": 1.55, "work_function_eV": 3.15}, {"molecules": 3, "per_nm2": 2.0, "is": "the full layer", "bonds_to_the_face": {"C–W": {"for_each_molecule": 11.3, "mean_Å": 2.4}, "N–W": {"for_each_molecule": 1.0, "mean_Å": 2.2}}, "heights_Å": [4.3, 4.3, 4.3], "spacing_Å": 6.6, "hidden_share": 0.94, "widest_opening_Å": 1.7, "charge_e": -1.87, "dipole_e_Å": 1.9, "work_function_eV": 2.73}, {"molecules": 4, "per_nm2": 2.7, "is": "one more than the full layer", "bonds_to_the_face": {"C–W": {"for_each_molecule": 8.8, "mean_Å": 2.38}, "N–W": {"for_each_molecule": 0.8, "mean_Å": 2.32}}, "heights_Å": [4.3, 4.3, 4.5, 8.4], "spacing_Å": 4.6, "hidden_share": 0.98, "widest_opening_Å": 0.5, "charge_e": -1.5, "dipole_e_Å": 1.49, "work_function_eV": 3.22}]}, "full_layer": {"criterion": "By our own criterion the layer is full once further molecules would each gain over 2.0 eV less than the first, on average. That is, roughly and within bounds of our own, how much more weakly a molecule could bind and still be taken up and stay at 200 °C.", "molecules": 3, "per_nm2": 2.0, "count_by_each_method_among_the_listed_coverages": {"r²SCAN+rVV10": 3, "rev-vdW-DF2": 3, "optB88-vdW": 3, "RPBE": 3}}, "values": [{"quantity": "the energy of adding the first molecule", "eV": {"r²SCAN+rVV10": -3.49, "rev-vdW-DF2": -3.0, "optB88-vdW": -2.69, "RPBE": -0.71}, "agreement": "The slab's 3 methods with dispersion agree on the sign, and span 0.80 eV, or 23% of r²SCAN+rVV10's value. RPBE, without dispersion, has the same sign as r²SCAN+rVV10."}, {"quantity": "the mean energy of adding a molecule, up to the full layer", "eV": {"r²SCAN+rVV10": -3.14, "rev-vdW-DF2": -2.71, "optB88-vdW": -2.39, "RPBE": -0.12}, "agreement": "The slab's 3 methods with dispersion agree on the sign, and span 0.75 eV, or 24% of r²SCAN+rVV10's value. RPBE, without dispersion, has the same sign as r²SCAN+rVV10."}], "notes": ["On a 3×3 mesh of k-points, r²SCAN+rVV10 moves the first molecule's energy by -0.11 eV (3%).", "On a 3×3 mesh of k-points, r²SCAN+rVV10 moves the full layer's mean energy by -0.01 eV (0%).", "optB88-vdW's values are less sure, since the program warned of the cell with 4 molecules (density in vacuum).", "rev-vdW-DF2's values are less sure, since the program warned of the cell with 4 molecules (density in vacuum).", "RPBE's values are less sure, since the program warned of the cell with 4 molecules (density in vacuum)."], "structure": {"about": "The full layer as r²SCAN+rVV10 relaxed it, in Å, without the hydrogens on carbon. The vacuum lies along +z.", "cell_in_the_plane": [[12.94, 0.0], [-5.99, 11.47]], "molecules": ["C -1.37 4.33 14.43; N -0.67 3.08 14.83; C 0.17 3.26 16.02; C -1.40 1.85 14.72; C -0.57 0.65 14.84; C -1.26 -0.63 14.84; C -2.71 -0.76 14.88; C -3.45 0.50 14.61; C -2.83 1.79 14.89", "C 7.69 7.30 14.51; N 6.95 6.08 14.85; C 7.51 5.26 15.93; C 5.51 6.09 14.71; C 4.81 4.83 14.87; C 3.37 4.85 14.63; C 2.59 6.08 14.87; C 3.37 7.30 14.81; C 4.82 7.37 14.88", "C 0.71 8.68 14.64; N -0.73 8.65 14.89; C -1.14 7.82 16.03; C -1.44 9.90 14.72; C -2.90 9.84 14.89; C -3.59 11.12 14.84; C -2.94 12.41 14.87; C -1.50 12.36 14.56; C -0.72 11.14 14.86"], "atoms_of_the_face_that_they_are_bonded_to": "W 2.35 3.79 12.63; W 2.15 6.50 12.73; W -0.62 8.16 12.75; W -0.75 10.97 12.68; W 5.09 2.18 12.61; W 4.83 4.86 12.70; W 4.61 7.67 12.73; W 1.85 9.29 12.64; W 7.73 0.52 12.62; W 7.35 5.98 12.70; W 4.40 10.35 12.76; W 10.17 1.68 12.68; W 10.03 4.39 12.64; W 7.17 8.73 12.61; W -0.07 0.00 12.73; W -0.18 2.75 12.69; W -0.42 5.47 12.63; W -3.28 9.82 12.74; W 2.51 1.08 12.74"}, "notes_on_the_results": {"doubts": ["The program warned of the cell with 4 molecules (density in vacuum)."]}, "run_times": ["search for a layer's packing with the learned potential PET-MAD and D3(BJ), 4 runs (103 to 160 atoms): 258 to 648 s each on 32 vCPUs (AMD EPYC).", "r²SCAN+rVV10 relaxation, with the learned potential PET-MAD choosing the steps, 3 runs (84 to 122 atoms): 91 to 710 s each on 16 vCPUs (AMD EPYC, Intel Xeon).", "r²SCAN+rVV10 single point, with a search for lower electronic states, 9 runs (84 to 160 atoms): 662 to 2,944 s each on 16 vCPUs (AMD EPYC, Intel Xeon).", "anneals by molecular dynamics, and relaxations with a learned potential, and not DFT, 4 runs (103 to 160 atoms): 87 to 106 s each on one shared H100.", "r²SCAN+rVV10 start of a relaxation, with the learned potential PET-MAD choosing the steps, 20 runs (103 to 160 atoms): 113 to 540 s each on 16 vCPUs (AMD EPYC, Intel Xeon).", "r²SCAN+rVV10 relaxation of a molecule in the DFT code, with the learned potential PET-MAD choosing the steps, 2 runs (2 to 20 atoms): 13 to 70 s each on 8 vCPUs (AMD EPYC, Intel Xeon).", "r²SCAN+rVV10 single point of a molecule in the DFT code, with a search for lower electronic states, 2 runs (2 to 20 atoms): 14 to 108 s each on 8 vCPUs (AMD EPYC, Intel Xeon).", "search for a layer's weakest molecule with the learned potential PET-MAD and D3(BJ) (141 atoms): 122 s on 16 vCPUs (AMD EPYC).", "rev-vdW-DF2 single point, with a search for lower electronic states, 6 runs (84 to 160 atoms): 474 to 1,682 s each on 16 vCPUs (AMD EPYC, Intel Xeon).", "optB88-vdW single point, with a search for lower electronic states, 6 runs (84 to 160 atoms): 364 to 1,454 s each on 16 vCPUs (AMD EPYC, Intel Xeon).", "RPBE single point, with a search for lower electronic states, 6 runs (84 to 160 atoms): 415 to 1,436 s each on 16 vCPUs (AMD EPYC, Intel Xeon).", "rev-vdW-DF2 single point of a molecule in the DFT code, with a search for lower electronic states, 2 runs (2 to 20 atoms): 14 to 26 s each on 8 vCPUs (AMD EPYC).", "optB88-vdW single point of a molecule in the DFT code, with a search for lower electronic states, 2 runs (2 to 20 atoms): 14 to 25 s each on 8 vCPUs (AMD EPYC).", "RPBE single point of a molecule in the DFT code, with a search for lower electronic states, 2 runs (2 to 20 atoms): 7 to 13 s each on 8 vCPUs (AMD EPYC).", "r²SCAN+rVV10 single point, with a search for lower electronic states (141 atoms): 1,707 s on 32 vCPUs (Intel Xeon)."]}